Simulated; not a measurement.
{"formula": "TaNb2Ir", "space_group": "Ama2", "property": "plasma frequency and Fermi velocity", "method": {"name": "r²SCAN", "program": "The DFT code and BoltzTraP2 26.3.1", "known_error": "In our tests on 28 metals, its plasma frequencies missed the measured ones by 13% in the median and were mostly too high, most of all in the magnets Fe and FeSn, at 1.7 and 2.6 times the measured."}, "notes": ["BoltzTraP2 interpolated the bands from 637 irreducible k-points. The sums over the Fermi surface are at 300 K, without spin–orbit coupling. The plasma frequency is Drude's, unscreened. All electrons are taken to have one mean free path λ, which isn't calculated. Correlations that make electrons heavier are left out."], "values": {"plasma_frequency_eV": 3.97, "rms_fermi_velocity_1e5_m_per_s": 4.89, "resistivity_times_mean_free_path_1e-16_ohm_m2": 16.0, "lowest_plasma_frequency_eV": 3.95, "highest_plasma_frequency_eV": 4.0, "resistivity_times_mean_free_path_along_best_axis_1e-16_ohm_m2": 15.9, "resistivity_times_mean_free_path_along_worst_axis_1e-16_ohm_m2": 16.2}, "structure": {"cell": {"a": 5.129, "b": 7.292, "c": 7.291}, "sites": [["Ta", "4b", 0.25, 0.1246, 0], ["Nb", "4a", 0, 0, 0.3747], ["Nb", "4b", 0.25, 0.375, 0.2503], ["Ir", "4b", 0.25, 0.252, 0.625]], "relaxed_in": "r²SCAN", "starting_structure": "a calculated one from the Open Quantum Materials Database"}, "ground_state": {"method": "r²SCAN", "program": "dft", "energy_above_hull_meV_per_atom": 0, "magnetic_order": "none"}, "notes_on_the_results": {"notes": ["The plasma frequency is 4.00 eV along a, 3.96 along c and 3.95 along b, with a root mean square of 3.97. On their own k-mesh, these sums have 0.43 states per eV and atom at the Fermi level.", "The resistivity times λ is 15.9 × 10⁻¹⁶ Ω m² along c, 15.9 along b and 16.2 along a, with a harmonic mean of 16.0."]}, "run_times": {"this_property": ["r²SCAN single point with band energies (8 atoms, 320 k-points, bands at 111 k-points): 51 s on 4 vCPUs (Intel Xeon).", "r²SCAN single point with band energies, 4 runs (8 atoms, 320 k-points): from 18 s (bands at 250 k-points) to 30 s (bands at 320 k-points) on 16 vCPUs (Intel Xeon), summing to 97 s.", "BoltzTraP2, band interpolation and Boltzmann transport, 3 runs (8 atoms, 7 bands): from 6 s (111 irreducible k-points) to 6 s (637 irreducible k-points) on 4 vCPUs, summing to 18 s.", "Together these used 30 vCPU-minutes."]}}